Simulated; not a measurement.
{"formula": "Sc2HfZrAs4", "space_group": "P2/m", "property": "electric field gradients and quadrupole couplings", "method": {"name": "r²SCAN", "program": "dft", "known_error": "In our tests on 74 crystals, 83 quadrupole couplings of various elements lay typically 10% from the measured ones, and within 25% four times in five, though small ones can be far off."}, "notes": ["The gradients are for atoms at rest. Vzz is the tensor's principal value of largest size. A coupling is the size of eQVzz/h, for the isotope's tabulated quadrupole moment Q (Stone, IAEA, INDC(NDS)-0833, 2021). A site's number counts its element's sites in the structure's order.", "Spin–orbit coupling is left out, which can move the gradients at and beside Hf. In our tests it moved some heavy elements' by next to nothing, and Bi's in Bi₂Se₃ by over half."], "caution": "Some of these results are doubtful; see the notes after them.", "structure": {"cell": {"a": 6.655, "b": 3.842, "c": 6.69, "beta": 109.39}, "sites": [["Sc", "1a", 0, 0, 0], ["Sc", "1e", 0.5, 0.5, 0], ["Hf", "1f", 0, 0.5, 0.5], ["Zr", "1g", 0.5, 0, 0.5], ["As", "2m", 0.2477, 0, 0.7495], ["As", "2n", 0.2476, 0.5, 0.249]], "relaxed_in": "r²SCAN", "starting_structure": "a calculated one from the Alexandria database"}, "values": {"sites": {"Sc1": {"Vzz_1e21_V_per_m2": 0.39, "asymmetry": 0.11, "isotope": "45Sc", "quadrupole_coupling_size_MHz": 2.08, "highest_NQR_line_MHz": 0.445}, "Sc2": {"Vzz_1e21_V_per_m2": 0.34, "asymmetry": 0.13, "isotope": "45Sc", "quadrupole_coupling_size_MHz": 1.83, "highest_NQR_line_MHz": 0.391}, "Hf": {"Vzz_1e21_V_per_m2": -2.83, "asymmetry": 0.13, "isotope": "177Hf", "quadrupole_coupling_size_MHz": 230, "highest_NQR_line_MHz": 49.3}, "Zr": {"Vzz_1e21_V_per_m2": -1.16, "asymmetry": 0.17, "isotope": "91Zr", "quadrupole_coupling_size_MHz": 4.96, "highest_NQR_line_MHz": 1.48}, "As1": {"Vzz_1e21_V_per_m2": -0.45, "asymmetry": 0.59, "Vzz_axis": "at 17° to its shortest bond (to Sc)", "isotope": "75As", "quadrupole_coupling_size_MHz": 3.4, "highest_NQR_line_MHz": 1.8}, "As2": {"Vzz_1e21_V_per_m2": 0.47, "asymmetry": 0.58, "Vzz_axis": "at 13° to its shortest bond (to Hf)", "isotope": "75As", "quadrupole_coupling_size_MHz": 3.51, "highest_NQR_line_MHz": 1.85}}}, "ground_state": {"method": "r²SCAN", "program": "dft", "energy_above_hull_meV_per_atom": 17, "magnetic_order": "none"}, "notes_on_the_results": {"notes": ["At As1, a coarser mesh of k-points changes the gradient by 6%.", "By Löwdin's projections, As1's p orbital along the axis of Vzz holds 1.34 electrons, and the two across it 1.35 each on average; As2's p orbital along the axis of Vzz holds 1.35 electrons, and the two across it 1.34 each on average. These counts move charge from anions to cations, so they compare only between sites with like neighbours, and to about 0.03 electron. In our tests an imbalance of under 0.2 electron followed the gradient poorly.", "At Sc1, Sc2, Hf and Zr, a coarser mesh of k-points may change the gradient by up to a quarter, or by 0.04 × 10²¹ V/m² where it is small."]}, "run_times": {"this_property": ["r²SCAN single point with electric field gradients, 2 runs (8 atoms): 21 s (1,170 k-points) and 42 s (2,376 k-points) on 16 vCPUs.", "r²SCAN single point (8 atoms, 560 k-points): 16 s on 16 vCPUs (AMD EPYC).", "Together these used 21 vCPU-minutes."]}}